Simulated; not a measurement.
{"formula": "Co3C", "space_group": "Pnma", "property": "shifts of the vibrations at Γ with pressure", "method": {"name": "harmonic modes at Γ, from force constants by displacements in r²SCAN, in cells with 2% less and more volume, with the shape and atoms relaxed, in the same magnetic order", "program": "The DFT code, with our own scripts for the modes and their slopes", "known_error": "In our only test on a metal, Sb, the slope was nearly twice the measured one, while in 14 insulators without moments, half of 62 measured slopes, all under 10 cm⁻¹ per GPa, were met within 0.4."}, "notes": ["A Grüneisen parameter is −d ln ν/d ln V, and a slope is that times the frequency over the bulk modulus, both at zero pressure and 0 K.", "In our tests, two codes' Grüneisen parameters differed by up to 0.15 for lines above 170 cm⁻¹, and mostly by up to 0.4 for those from 90 to 150, and none under 90 was compared. For a line near 90 cm⁻¹ that pressure softens fast, they were −5.9 and −4.4.", "In our tests on 20 non-magnetic metals in r²SCAN, 1.5 times the k-points along each axis changed the highest line's Grüneisen parameter by 3% or less in 18, and by 10 and 14% in the other two.", "The k-points can move a metal's low modes far: in our tests a denser mesh raised one by half in one metal, and made a large imaginary one real in another.", "The remaining notes are on the crystal's structure and ground state.", "r²SCAN puts the magnetic metals Cr, Fe and Co too low in energy beside many of their compounds, so one that has been made can seem unstable, most of all where that element is among its competing phases.", "r²SCAN can give a metal moments that are too large, or that the real one lacks, and can choose the wrong order."], "caution": "Some of these results are doubtful; see the notes after them.", "structure": {"cell": {"a": 4.898, "b": 6.645, "c": 4.432}, "sites": [["Co", "4c", 0.0361, 0.25, 0.1594], ["Co", "8d", 0.1822, 0.0695, 0.6657], ["C", "4c", 0.3795, 0.25, 0.9444]], "relaxed_in": "r²SCAN", "starting_structure": "a calculated one from the Materials Project"}, "values": {"highest_mode_slope_cm-1_per_GPa": 2.9, "highest_mode_gruneisen_parameter": 1.18, "least_gruneisen_parameter_of_modes_from_50_cm-1": 0.91, "modes": [{"frequency_cm-1": 88, "symmetry": "Au", "allowed_in": "neither Raman nor infrared", "gruneisen_parameter": 3.6, "slope_cm-1_per_GPa": 1.3, "kinetic_energy_and_motion": "Co 88%"}, {"frequency_cm-1": 105, "symmetry": "B1g", "allowed_in": "Raman", "gruneisen_parameter": 3.9, "slope_cm-1_per_GPa": 1.6, "kinetic_energy_and_motion": "Co 88%"}, {"frequency_cm-1": 149, "symmetry": "Ag", "allowed_in": "Raman", "gruneisen_parameter": 1.1, "slope_cm-1_per_GPa": 0.6, "kinetic_energy_and_motion": "Co 97%"}, {"frequency_cm-1": 151, "symmetry": "B1g", "allowed_in": "Raman", "gruneisen_parameter": 1.8, "slope_cm-1_per_GPa": 1.1, "kinetic_energy_and_motion": "Co 100%"}, {"frequency_cm-1": 155, "symmetry": "B2u", "allowed_in": "infrared", "gruneisen_parameter": 1.5, "slope_cm-1_per_GPa": 0.9, "kinetic_energy_and_motion": "Co 99%"}, {"frequency_cm-1": 158, "symmetry": "B3g", "allowed_in": "Raman", "gruneisen_parameter": 3.3, "slope_cm-1_per_GPa": 2.1, "kinetic_energy_and_motion": "Co 95%"}, {"frequency_cm-1": 162, "symmetry": "B3g", "allowed_in": "Raman", "gruneisen_parameter": 1.9, "slope_cm-1_per_GPa": 1.2, "kinetic_energy_and_motion": "Co 100%"}, {"frequency_cm-1": 163, "symmetry": "B2g", "allowed_in": "Raman", "gruneisen_parameter": 2.2, "slope_cm-1_per_GPa": 1.4, "kinetic_energy_and_motion": "Co 91%"}, {"frequency_cm-1": 164, "symmetry": "Ag", "allowed_in": "Raman", "gruneisen_parameter": 2.7, "slope_cm-1_per_GPa": 1.8, "kinetic_energy_and_motion": "Co 99%"}, {"frequency_cm-1": 183, "symmetry": "Au", "allowed_in": "neither Raman nor infrared", "gruneisen_parameter": 2.52, "slope_cm-1_per_GPa": 1.9, "kinetic_energy_and_motion": "Co 99%"}, {"frequency_cm-1": 187, "symmetry": "B3u", "allowed_in": "infrared", "gruneisen_parameter": 1.83, "slope_cm-1_per_GPa": 1.4, "kinetic_energy_and_motion": "Co 95%"}, {"frequency_cm-1": 208, "symmetry": "B1u", "allowed_in": "infrared", "gruneisen_parameter": 1.06, "slope_cm-1_per_GPa": 0.9, "kinetic_energy_and_motion": "Co 91%"}, {"frequency_cm-1": 209, "symmetry": "Ag", "allowed_in": "Raman", "gruneisen_parameter": 1.3, "slope_cm-1_per_GPa": 1.1, "kinetic_energy_and_motion": "Co 94%"}, {"frequency_cm-1": 211, "symmetry": "B1g", "allowed_in": "Raman", "gruneisen_parameter": 1.93, "slope_cm-1_per_GPa": 1.6, "kinetic_energy_and_motion": "Co 100%"}, {"frequency_cm-1": 212, "symmetry": "Au", "allowed_in": "neither Raman nor infrared", "gruneisen_parameter": 1.89, "slope_cm-1_per_GPa": 1.6, "kinetic_energy_and_motion": "Co 100%"}, {"frequency_cm-1": 213, "symmetry": "B2u", "allowed_in": "infrared", "gruneisen_parameter": 2.81, "slope_cm-1_per_GPa": 2.4, "kinetic_energy_and_motion": "Co 99%"}, {"frequency_cm-1": 218, "symmetry": "B2g", "allowed_in": "Raman", "gruneisen_parameter": 1.35, "slope_cm-1_per_GPa": 1.2, "kinetic_energy_and_motion": "Co 95%"}, {"frequency_cm-1": 221, "symmetry": "Ag", "allowed_in": "Raman", "gruneisen_parameter": 1.6, "slope_cm-1_per_GPa": 1.4, "kinetic_energy_and_motion": "Co 98%"}, {"frequency_cm-1": 226, "symmetry": "B3u", "allowed_in": "infrared", "gruneisen_parameter": 2.22, "slope_cm-1_per_GPa": 2.0, "kinetic_energy_and_motion": "Co 99%"}, {"frequency_cm-1": 231, "symmetry": "B2u", "allowed_in": "infrared", "gruneisen_parameter": 2.55, "slope_cm-1_per_GPa": 2.4, "kinetic_energy_and_motion": "Co 94%"}, {"frequency_cm-1": 233, "symmetry": "B1u", "allowed_in": "infrared", "gruneisen_parameter": 3.02, "slope_cm-1_per_GPa": 2.8, "kinetic_energy_and_motion": "Co 97%"}, {"frequency_cm-1": 234, "symmetry": "B3g", "allowed_in": "Raman", "gruneisen_parameter": 1.88, "slope_cm-1_per_GPa": 1.8, "kinetic_energy_and_motion": "Co 86%"}, {"frequency_cm-1": 235, "symmetry": "B1g", "allowed_in": "Raman", "gruneisen_parameter": 2.66, "slope_cm-1_per_GPa": 2.5, "kinetic_energy_and_motion": "Co 100%"}, {"frequency_cm-1": 237, "symmetry": "B2g", "allowed_in": "Raman", "gruneisen_parameter": 3.46, "slope_cm-1_per_GPa": 3.3, "kinetic_energy_and_motion": "Co 99%"}, {"frequency_cm-1": 238, "symmetry": "Au", "allowed_in": "neither Raman nor infrared", "gruneisen_parameter": 1.67, "slope_cm-1_per_GPa": 1.6, "kinetic_energy_and_motion": "Co 89%"}, {"frequency_cm-1": 246, "symmetry": "B3u", "allowed_in": "infrared", "gruneisen_parameter": 2.28, "slope_cm-1_per_GPa": 2.3, "kinetic_energy_and_motion": "Co 97%"}, {"frequency_cm-1": 260, "symmetry": "B3g", "allowed_in": "Raman", "gruneisen_parameter": 2.64, "slope_cm-1_per_GPa": 2.8, "kinetic_energy_and_motion": "Co 97%"}, {"frequency_cm-1": 267, "symmetry": "B1u", "allowed_in": "infrared", "gruneisen_parameter": 1.39, "slope_cm-1_per_GPa": 1.5, "kinetic_energy_and_motion": "Co 100%"}, {"frequency_cm-1": 268, "symmetry": "B2g", "allowed_in": "Raman", "gruneisen_parameter": 1.5, "slope_cm-1_per_GPa": 1.6, "kinetic_energy_and_motion": "Co 97%"}, {"frequency_cm-1": 294, "symmetry": "Ag", "allowed_in": "Raman", "gruneisen_parameter": 0.91, "slope_cm-1_per_GPa": 1.1, "kinetic_energy_and_motion": "Co 98%"}, {"frequency_cm-1": 300, "symmetry": "B3u", "allowed_in": "infrared", "gruneisen_parameter": 1.71, "slope_cm-1_per_GPa": 2.1, "kinetic_energy_and_motion": "Co 98%"}, {"frequency_cm-1": 304, "symmetry": "B1u", "allowed_in": "infrared", "gruneisen_parameter": 1.38, "slope_cm-1_per_GPa": 1.7, "kinetic_energy_and_motion": "Co 98%"}, {"frequency_cm-1": 324, "symmetry": "B2g", "allowed_in": "Raman", "gruneisen_parameter": 1.94, "slope_cm-1_per_GPa": 2.5, "kinetic_energy_and_motion": "Co 100%"}, {"frequency_cm-1": 344, "symmetry": "B2u", "allowed_in": "infrared", "gruneisen_parameter": 2.45, "slope_cm-1_per_GPa": 3.4, "kinetic_energy_and_motion": "C 86%; stretches Co–C"}, {"frequency_cm-1": 359, "symmetry": "B1g", "allowed_in": "Raman", "gruneisen_parameter": 1.92, "slope_cm-1_per_GPa": 2.8, "kinetic_energy_and_motion": "C 87%; stretches Co–C"}, {"frequency_cm-1": 381, "symmetry": "Au", "allowed_in": "neither Raman nor infrared", "gruneisen_parameter": 2.12, "slope_cm-1_per_GPa": 3.2, "kinetic_energy_and_motion": "C 75%, Co 25%; stretches Co–C"}, {"frequency_cm-1": 410, "symmetry": "B3g", "allowed_in": "Raman", "gruneisen_parameter": 1.87, "slope_cm-1_per_GPa": 3.1, "kinetic_energy_and_motion": "C 78%, Co 22%; stretches Co–C"}, {"frequency_cm-1": 504, "symmetry": "B2g", "allowed_in": "Raman", "gruneisen_parameter": 1.61, "slope_cm-1_per_GPa": 3.3, "kinetic_energy_and_motion": "C 87%; stretches Co–C"}, {"frequency_cm-1": 515, "symmetry": "Ag", "allowed_in": "Raman", "gruneisen_parameter": 1.47, "slope_cm-1_per_GPa": 3.0, "kinetic_energy_and_motion": "C 95%; stretches Co–C"}, {"frequency_cm-1": 516, "symmetry": "B1u", "allowed_in": "infrared", "gruneisen_parameter": 1.6, "slope_cm-1_per_GPa": 3.3, "kinetic_energy_and_motion": "C 84%, Co 16%; stretches Co–C"}, {"frequency_cm-1": 516, "symmetry": "B3u", "allowed_in": "infrared", "gruneisen_parameter": 1.88, "slope_cm-1_per_GPa": 3.9, "kinetic_energy_and_motion": "C 94%; stretches Co–C"}, {"frequency_cm-1": 577, "symmetry": "Ag", "allowed_in": "Raman", "gruneisen_parameter": 1.46, "slope_cm-1_per_GPa": 3.4, "kinetic_energy_and_motion": "C 91%; stretches Co–C"}, {"frequency_cm-1": 585, "symmetry": "B3u", "allowed_in": "infrared", "gruneisen_parameter": 1.54, "slope_cm-1_per_GPa": 3.6, "kinetic_energy_and_motion": "C 89%; stretches Co–C"}, {"frequency_cm-1": 603, "symmetry": "B2g", "allowed_in": "Raman", "gruneisen_parameter": 1.36, "slope_cm-1_per_GPa": 3.3, "kinetic_energy_and_motion": "C 96%; stretches Co–C"}, {"frequency_cm-1": 605, "symmetry": "B1u", "allowed_in": "infrared", "gruneisen_parameter": 1.18, "slope_cm-1_per_GPa": 2.9, "kinetic_energy_and_motion": "C 96%; stretches Co–C"}], "bulk_modulus_GPa": 249, "percent_change_of_axes_for_1_percent_of_volume": {"a": 0.27, "b": 0.4, "c": 0.34}}, "measured": ["Measured: bulk modulus 237 GPa (synchrotron XRD in a diamond anvil cell)."], "ground_state": {"method": "r²SCAN", "program": "dft", "energy_above_hull_meV_per_atom": 234, "magnetic_order": "ferromagnetic"}, "notes_on_the_results": {"notes": ["If it's really a metal, free electrons largely hide the infrared lines.", "A separate calculation of its harmonic spectrum, by frozen waves, found no imaginary mode at its own wavevectors.", "The remaining notes are on the crystal's structure and ground state.", "Learned potentials relaxed some other structures of this formula and put them higher, and DFT didn't calculate them, so one may still be lower."]}, "run_times": {"this_property": ["r²SCAN relaxation in a fixed cell, 6 runs (16 atoms, 640 k-points, spin-polarised): from 40 s (3 steps) to 82 s (4 steps) on 16 vCPUs (AMD EPYC), summing to 5.5 min.", "r²SCAN finite-difference Γ-point phonons with their ground state, 3 runs (16 atoms, 640 k-points, spin-polarised): 29 to 66 min each on 16 vCPUs, summing to 2.2 h.", "Together these used 36 vCPU-hours."]}}